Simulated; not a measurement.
{"material": "amorphous SiO₂/largely crystalline HfO₂ with an oxide layer of 75% Ge and 25% Mg", "family": "dipole layers between amorphous silica and largely crystalline hafnia", "design": {"dopant": "Mg", "codopant": "Ge", "share": 75}, "added_cations_1e14_per_cm2": {"Ge": 5.44, "Mg": 1.81}, "method": "Learned potentials made this structure. NEP89 quenched the two films, and PET-MAD relaxed them, and then, with every mass set to 25 u, melted the middle of the stack at 5000 K, held it at 3200 K for 4.5 ps, cooled it to 1400 K in 9 ps and then to 100 K, and relaxed it. r²SCAN at 500 eV (PAW, Γ point, dipole correction) then relaxed it for up to 12 steps, towards 0.12 eV/Å. Atoms tagged 0 stayed where the potentials put them, and those tagged 2 moved as one body. The undoped stacks' and crystalline oxides' values were calculated beforehand in the DFT code, with the same PAW files. A threshold shift is the vacuum step of a blank, which is the same stack with a layer of HfO₂, less this stack's.", "check_against_measurements": "This method missed its check: for six elements, differences between mean shifts were 0.32 V off, where 0.25 was allowed and predicting no change gives 0.44. That supports a large change's direction, and not its size. The other quantities are unchecked. No measured shift was compared for Ge.", "limits": "There is no silicon channel, gate metal or fixed charge, and the layer was put at the interface by hand. The potentials have no explicit long-range electrostatics. PET-MAD's energies favour large dipoles more than r²SCAN's do, so it probably exaggerates differences between layers. The slab's free faces can set its gap. The melt's height is fixed by an assumed volume for each oxide, which the added thickness mostly repeats.", "note": "This is one small glass. Its step scatters from glass to glass by 0.6 to 1.2 V, depending on the layer, so only the mean of many is a prediction. A state's shares are as the DFT code divides it among the atoms, and another division would give other shares.", "zero_of_the_shifts": "The blank only adds HfO₂ to HfO₂, which should shift nothing, yet its vacuum step lies 0.26 ± 0.05 V from that of the stack with no layer, for an unknown cause. So the zero of these shifts is unsure by about that much, and those from the blank were mostly more negative than the measured ones. This layer's mean shift is negative from the blank and positive from the stack with no layer, so the calculation doesn't show which way it moves a threshold.", "threshold_shift_of_all_cells_V": {"mean": -0.193, "standard_error": 0.07, "cells": 127, "mean_from_the_stack_with_no_layer": 0.063}, "r2SCAN": {"vacuum_step_hafnia_less_silica_eV": -3.336, "slab_gap_eV": 2.788, "highest_filled_state_shares": {"O": 0.95, "Si": 0.04, "Hf": 0.01, "Ge": 0.0, "Mg": 0.0}, "lowest_empty_state_shares": {"O": 0.4, "Si": 0.0, "Hf": 0.6, "Ge": 0.0, "Mg": 0.0}, "threshold_shift_V": 1.971, "largest_force_left_eV_per_angstrom": 0.16, "dopants": {"Ge": {"effective_coordination_number": 4.27, "oxygen_bond_angstrom": 1.783, "share_of_its_oxygens_on_Si": 0.5, "share_of_its_oxygens_on_Hf": 0.42}, "Mg": {"effective_coordination_number": 4.34, "oxygen_bond_angstrom": 2.049, "share_of_its_oxygens_on_Si": 0.11, "share_of_its_oxygens_on_Hf": 0.78}}, "Si_O_Si_bridges": 39, "oxygens_on_one_Si": 19, "O_O_bonds": 0}, "structure_from_the_learned_potentials": {"cell_angstrom": [10.5, 10.5, 29.0], "elements": "O O O O O Si Si O Si Si Si Si O O O O O O Si O O O Si O Si Si O Si Si O O O O O O Si O O O O Si O O O O Si Si Si O O O Si Si Si O O O O O O O Si O O O Si O O Si Si O O Hf O O O Hf Hf O O O O Hf O O Hf O O Hf O Hf O O O Hf O O O O O Hf Hf O O O O O O O Hf O O O O O O O Hf Hf Hf Hf O O O O O Hf O O Hf Hf O O Hf Hf O O Hf Hf O Hf Hf O O O O Ge Ge O Mg O O O O Mg O O Ge O O Ge O Ge Ge O O", "tags": "0001110111010010110000111011001110100011000101001010110000100111100011111221121121211121112222111222211222222112111211222111222222121121121112211111111111111111111111", "positions_angstrom": [[0.65, 7.372, 8.733], [7.923, 1.244, 8.962], [8.606, 9.774, 5.949], [1.707, 8.294, 12.737], [2.424, 6.066, 11.43], [7.484, 7.066, 10.128], [7.054, 9.508, 6.391], [6.306, 8.047, 10.707], [7.974, 2.882, 9.336], [5.819, 8.586, 12.171], [3.577, 5.791, 7.324], [0.053, 2.275, 18.886], [9.646, 9.429, 8.256], [1.666, 3.479, 5.397], [8.935, 7.749, 10.246], [0.365, 2.667, 7.495], [2.428, 0.046, 11.456], [7.472, 1.842, 11.741], [6.63, 6.561, 7.127], [2.725, 1.775, 7.018], [2.504, 6.864, 6.724], [7.392, 6.573, 8.571], [1.671, 6.67, 12.771], [0.237, 1.446, 11.211], [6.149, 4.722, 10.891], [6.426, 0.661, 8.699], [5.692, 0.553, 10.125], [9.984, 4.834, 13.86], [10.016, 9.482, 6.688], [9.395, 3.806, 5.624], [9.138, 3.191, 10.373], [7.406, 5.723, 11.042], [6.4, 7.569, 13.317], [0.58, 0.2, 6.505], [6.517, 3.513, 9.87], [1.262, 1.297, 7.508], [8.175, 3.65, 7.937], [7.003, 2.709, 5.698], [9.455, 3.674, 12.926], [3.282, 3.639, 10.744], [0.353, 3.848, 6.348], [1.536, 0.612, 8.937], [5.041, 6.431, 7.415], [6.519, 10.026, 12.402], [3.737, 4.37, 6.578], [2.095, 0.517, 15.474], [5.783, 1.675, 6.007], [3.136, 2.977, 6.013], [0.614, 4.248, 14.927], [4.432, 2.27, 5.28], [2.436, 6.26, 14.163], [7.929, 3.869, 6.35], [3.314, 5.234, 10.317], [1.114, 0.316, 10.511], [6.676, 9.743, 7.964], [6.801, 7.912, 6.222], [5.627, 1.62, 7.641], [6.175, 0.134, 5.565], [3.09, 0.17, 16.734], [0.434, 5.36, 6.965], [0.163, 8.031, 6.272], [10.146, 8.448, 9.442], [0.383, 9.368, 10.515], [4.895, 5.628, 10.337], [0.519, 0.272, 15.617], [0.928, 6.899, 7.178], [2.892, 5.455, 8.755], [7.207, 5.324, 6.24], [6.186, 0.915, 11.649], [2.777, 9.527, 12.666], [4.218, 8.821, 12.366], [2.705, 10.376, 14.101], [9.091, 0.31, 15.037], [1.621, 0.057, 21.707], [10.365, 8.162, 23.717], [6.975, 6.465, 20.026], [6.895, 7.8, 18.393], [3.368, 1.474, 22.191], [10.308, 9.159, 19.807], [10.465, 1.198, 20.193], [6.87, 0.104, 23.662], [1.303, 3.322, 18.252], [10.366, 6.722, 22.194], [6.908, 9.198, 19.851], [1.209, 1.064, 18.244], [8.594, 5.0, 19.482], [5.117, 7.837, 21.904], [3.062, 4.819, 16.097], [1.604, 10.14, 19.654], [3.599, 3.869, 19.089], [5.118, 9.31, 23.292], [8.629, 5.308, 21.708], [3.368, 0.105, 23.664], [8.614, 7.834, 21.906], [3.023, 2.08, 18.006], [7.725, 1.407, 16.094], [0.476, 7.145, 16.232], [6.864, 8.163, 23.72], [5.117, 2.588, 21.9], [6.869, 5.353, 23.663], [5.118, 4.06, 23.291], [1.629, 4.934, 19.532], [8.676, 4.035, 17.497], [10.37, 5.354, 23.667], [3.368, 5.355, 23.665], [3.368, 8.164, 23.718], [8.629, 0.057, 21.708], [1.62, 5.307, 21.708], [10.37, 0.102, 23.665], [10.381, 7.692, 18.15], [6.009, 9.546, 15.268], [8.618, 2.586, 21.905], [3.371, 6.341, 20.094], [5.198, 9.029, 18.027], [10.153, 3.706, 19.796], [1.617, 7.835, 21.907], [8.624, 8.944, 17.976], [3.427, 7.705, 18.473], [3.366, 6.725, 22.193], [6.865, 6.724, 22.194], [1.618, 9.31, 23.293], [9.062, 1.653, 18.348], [6.812, 3.909, 19.362], [5.182, 6.381, 18.19], [5.122, 0.061, 21.707], [10.37, 2.913, 23.715], [8.618, 9.309, 23.293], [6.866, 2.914, 23.716], [1.62, 2.585, 21.904], [1.62, 4.059, 23.292], [8.64, 10.386, 19.582], [3.37, 2.913, 23.717], [10.354, 6.335, 19.809], [5.152, 5.016, 19.654], [6.867, 1.476, 22.192], [8.495, 6.395, 17.873], [6.794, 6.914, 16.069], [8.621, 4.059, 23.292], [5.213, 10.489, 19.576], [6.906, 1.182, 19.964], [7.217, 2.523, 17.594], [10.369, 1.472, 22.191], [5.119, 5.31, 21.706], [5.197, 1.436, 17.86], [5.58, 4.171, 12.327], [4.833, 1.544, 12.352], [2.077, 6.497, 15.928], [2.27, 3.752, 14.922], [8.623, 8.899, 14.807], [4.954, 5.822, 16.247], [3.474, 9.196, 19.885], [8.789, 5.395, 14.854], [9.312, 1.094, 13.363], [6.405, 4.306, 16.482], [4.96, 10.334, 16.506], [2.407, 2.19, 15.769], [2.965, 3.411, 13.405], [7.008, 8.263, 14.816], [3.342, 1.209, 19.86], [0.177, 6.034, 12.974], [9.26, 2.213, 11.913], [1.647, 8.703, 18.191], [7.926, 5.304, 16.367], [4.163, 3.132, 12.186], [1.849, 6.193, 18.078], [3.53, 7.384, 16.4]]}, "structure_after_r2SCAN": {"cell_angstrom": [10.5, 10.5, 29.0], "elements": "O O O O O Si Si O Si Si Si Si O O O O O O Si O O O Si O Si Si O Si Si O O O O O O Si O O O O Si O O O O Si Si Si O O O Si Si Si O O O O O O O Si O O O Si O O Si Si O O Hf O O O Hf Hf O O O O Hf O O Hf O O Hf O Hf O O O Hf O O O O O Hf Hf O O O O O O O Hf O O O O O O O Hf Hf Hf Hf O O O O O Hf O O Hf Hf O O Hf Hf O O Hf Hf O Hf Hf O O O O Ge Ge O Mg O O O O Mg O O Ge O O Ge O Ge Ge O O", "tags": "0001110111010010110000111011001110100011000101001010110000100111100011111221121121211121112222111222211222222112111211222111222222121121121112211111111111111111111111", "positions_angstrom": [[0.65, 7.372, 8.733], [7.923, 1.244, 8.962], [8.606, 9.774, 5.949], [1.817, 8.112, 12.601], [2.618, 5.916, 11.314], [7.578, 7.006, 10.109], [7.054, 9.508, 6.391], [6.416, 7.992, 10.671], [8.073, 2.845, 9.328], [5.941, 8.451, 12.136], [3.577, 5.791, 7.324], [0.702, 2.009, 18.542], [9.646, 9.429, 8.256], [1.666, 3.479, 5.397], [9.004, 7.709, 10.258], [0.365, 2.667, 7.495], [2.618, -0.174, 11.284], [7.64, 1.685, 11.794], [6.63, 6.561, 7.127], [2.725, 1.775, 7.018], [2.504, 6.864, 6.724], [7.392, 6.573, 8.571], [1.895, 6.493, 12.632], [0.528, 1.409, 11.299], [6.26, 4.676, 10.89], [6.426, 0.661, 8.699], [5.766, 0.492, 10.158], [10.343, 4.578, 13.749], [10.016, 9.482, 6.688], [9.395, 3.806, 5.624], [9.275, 3.028, 10.357], [7.52, 5.67, 11.042], [6.538, 7.433, 13.287], [0.58, 0.2, 6.505], [6.642, 3.42, 9.955], [1.262, 1.297, 7.508], [8.175, 3.65, 7.937], [7.003, 2.709, 5.698], [9.762, 3.353, 12.962], [3.512, 3.493, 10.536], [0.353, 3.848, 6.348], [1.536, 0.612, 8.937], [5.041, 6.431, 7.415], [6.552, 9.911, 12.456], [3.737, 4.37, 6.578], [2.465, 0.232, 15.293], [5.783, 1.675, 6.007], [3.136, 2.977, 6.013], [0.965, 4.084, 14.881], [4.432, 2.27, 5.28], [2.81, 6.082, 13.916], [7.929, 3.869, 6.35], [3.476, 5.112, 10.21], [1.242, 0.241, 10.491], [6.676, 9.743, 7.964], [6.801, 7.912, 6.222], [5.627, 1.62, 7.641], [6.175, 0.134, 5.565], [3.676, -0.087, 16.398], [0.434, 5.36, 6.965], [0.163, 8.031, 6.272], [10.169, 8.454, 9.436], [0.388, 9.371, 10.524], [5.042, 5.548, 10.237], [0.894, -0.054, 15.467], [0.928, 6.899, 7.178], [2.892, 5.455, 8.755], [7.207, 5.324, 6.24], [6.326, 0.81, 11.664], [2.926, 9.296, 12.483], [4.337, 8.533, 12.252], [3.008, 10.14, 13.893], [9.4, -0.16, 14.862], [2.28, -0.241, 21.342], [11.024, 7.864, 23.353], [7.603, 6.229, 19.679], [7.492, 7.548, 18.012], [4.027, 1.176, 21.826], [10.932, 8.906, 19.465], [11.14, 0.926, 19.846], [7.528, -0.194, 23.297], [1.944, 3.054, 17.922], [11.025, 6.424, 21.829], [7.531, 8.966, 19.457], [1.85, 0.792, 17.901], [9.234, 4.732, 19.17], [5.775, 7.539, 21.539], [3.584, 4.521, 15.729], [2.253, 9.868, 19.302], [4.25, 3.596, 18.73], [5.776, 9.012, 22.928], [9.287, 5.01, 21.343], [4.026, -0.194, 23.299], [9.273, 7.536, 21.541], [3.658, 1.805, 17.648], [8.215, 1.144, 15.948], [1.04, 6.934, 15.97], [7.522, 7.865, 23.355], [5.776, 2.29, 21.536], [7.528, 5.055, 23.298], [5.776, 3.762, 22.926], [2.273, 4.661, 19.175], [9.226, 3.758, 17.251], [11.029, 5.055, 23.303], [4.026, 5.057, 23.3], [4.027, 7.866, 23.353], [9.287, -0.241, 21.343], [2.278, 5.009, 21.344], [11.028, -0.196, 23.3], [10.966, 7.449, 17.819], [7.172, 9.402, 15.287], [9.277, 2.288, 21.54], [3.992, 6.059, 19.742], [5.778, 8.767, 17.651], [10.8, 3.433, 19.466], [2.276, 7.537, 21.542], [9.254, 8.71, 17.595], [4.059, 7.439, 18.121], [4.025, 6.427, 21.828], [7.524, 6.426, 21.829], [2.277, 9.012, 22.928], [9.723, 1.384, 18.033], [7.461, 3.657, 19.184], [5.784, 6.145, 17.869], [5.781, -0.237, 21.342], [11.028, 2.615, 23.35], [9.277, 9.01, 22.928], [7.525, 2.616, 23.352], [2.279, 2.287, 21.539], [2.279, 3.761, 22.928], [9.291, 10.112, 19.194], [4.029, 2.615, 23.352], [11.015, 6.065, 19.474], [5.794, 4.75, 19.287], [7.526, 1.178, 21.827], [9.092, 6.141, 17.575], [7.304, 6.66, 15.849], [9.28, 3.761, 22.927], [5.814, 10.208, 19.187], [7.55, 0.945, 19.513], [7.788, 2.203, 17.447], [11.028, 1.174, 21.826], [5.778, 5.012, 21.342], [5.751, 1.148, 17.535], [5.63, 4.151, 12.318], [5.011, 1.486, 12.384], [2.623, 6.227, 15.668], [2.576, 3.47, 14.721], [9.299, 8.365, 14.293], [5.487, 5.532, 15.9], [4.124, 8.921, 19.546], [9.146, 5.225, 14.657], [9.481, 0.739, 13.251], [6.884, 4.048, 16.368], [5.601, 10.079, 16.089], [2.792, 1.909, 15.536], [2.921, 3.179, 13.081], [7.66, 7.908, 14.545], [3.96, 0.928, 19.528], [0.462, 5.764, 12.838], [9.44, 2.002, 11.871], [2.271, 8.41, 17.89], [8.402, 5.012, 16.185], [4.299, 3.018, 12.031], [2.5, 5.889, 17.696], [4.118, 7.106, 16.061]]}, "run_times": ["melt and quench of 2 cells with the learned potential PET-MAD, 64 runs (166 atoms): 1,960 to 6,501 s each on 4 vCPUs (AMD EPYC, Intel Xeon).", "r²SCAN relaxation, 128 runs (166 atoms): 92 to 930 s each on 16 vCPUs (AMD EPYC, Intel Xeon).", "HSE06 single point, 4 runs (166 atoms): 463 to 975 s each on 16 vCPUs (AMD EPYC, Intel Xeon)."]}